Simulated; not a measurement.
{"step": "N2O* → N2* + O*", "covered_by": "dmpd*, 2 in the cell, or 1.3 a nm²", "abbreviations": {"dmpd": "2,4-dimethylpentadienyl, C7H11"}, "face": "Ru(0001)", "about": "Part of a network of reactions for the thermal atomic layer deposition of Ru on itself. The slab was cut from the crystal at rev-vdW-DF2's lattice (a = 2.711, c = 4.276 Å), and is 6.4 Å thick, with its lowest 50% of atoms held. In rev-vdW-DF2's tests of this slab with Cl, CO and an adatom, a finer k-mesh than the energies' moved an energy of adsorption by up to 0.01 eV (0.5%), a wider cell (where the site was the same) by 0.01 eV (0.6%), and more held layers by 0.07 eV (3.3%), where the percentages are of those energies' mean size.", "method": "Plane-wave PAW DFT in our DFT code. rev-vdW-DF2 made the structures and vibrations, from starts that learned potentials proposed, and r²SCAN+rVV10, optB88-vdW and RPBE are single points on those structures. optB88-vdW is close kin to rev-vdW-DF2, so their agreement shows little. RPBE has no dispersion, so it binds large fragments too weakly, to the slab and to each other. A star marks what is adsorbed. Energies are electronic, with no zero-point energy unless they say so. PET-MAD ran with D3 dispersion. The slab is Ru100, with its lowest 50 atoms held, in a cell of 1.59 nm² by 25 Å, with a dipole correction. Its k-mesh is 2×2 shifted for structures and 3×3 shifted for energies, which are extrapolated from a Gaussian smearing of 0.2 eV. Each energy had a search for lower electronic states. rev-vdW-DF2's also tested for a magnet, and the other methods have spin only where it found one. In a bond or a structure the slab's atoms are marked (s) and the layer's (l), and z is from the slab's highest atom under the layer alone. Atoms count as bonded within 1.22 times the sum of their covalent radii plus 0.1 Å, and hollows of different stacking aren't told apart. Wavenumbers are with the slab held still, so by the reduced mass the stretch of a bond to one of its atoms is too low, by up to about half where that atom is much the lighter. The layer is held still too, so the stretch of a heavy atom's bond to one of its light atoms can be several times too low. The layer's copies are spectators, and whatever the equation names is added to them. Every structure has that same count, which stay whole on the slab but are arranged anew, and its energy is taken against the layer alone, as its own search arranged it, which needn't be the lowest way. What is added can squeeze the spectators into the rest of a small cell, which can cost more than on a wide face at this coverage. Only a metal atom that is added, bare or in a complex, may bond to spectators, and not if one of its ligands is their like. Any other bond to one counts as another species, and so as another step. Whether such a layer would form, or last at a process's temperature, isn't tested here. Each reactant and product is at its lowest found, in a cell of its own with the whole layer. But N2O* was sought by landing the free molecule, so a lower form may lie behind a barrier. A path may pass through such a form, and the values still count from the given one.", "the_layer_alone_in_rev-vdW-DF2": {"copies_by_their_bonds": {"C to 1 Ru (×3); C to 3 Ru (×2); H to 1 Ru": 2}}, "search": "The learned potential PET-MAD began 18 scans and 40 guesses with the bonds half made, tried tops in 112 further arrangements of the spectators, and refined the lowest. DFT tried 3 of its lowest paths, and a lower one may exist. Moves between sites, of the spectators too, are taken to be faster than the step.", "known_errors": ["Against 15 barriers of small molecules on Ru, Rh, Ir and NiAl, derived from measurements (three are those of functionals that match molecular beams, one of them RPBE), the mean absolute error was 0.41 eV (46% of the mean size) in rev-vdW-DF2, 0.50 (55%) in r²SCAN+rVV10, 0.35 (39%) in optB88-vdW and 0.16 (18%) in RPBE. On average rev-vdW-DF2 put the 7 from the gas 0.56 eV (77%) too low, the 5 splittings on the surface 0.29 eV (31%) too low and the 3 recombinations 0.28 eV (22%) too high. In rev-vdW-DF2, 29 differences between them of over 0.2 eV (0.87 on average) were 58% off, and 86% had the right sign. So rev-vdW-DF2 missed our pass mark (0.2 eV and 25%, with differences under 50% off and 85% right in sign). RPBE met it. Trends between faces are barely tested. No measured case had a halogen, a precursor or a large ligand, or was on Mo or a silicide.", "That check is of clean faces. Among spectators only two values were checked, water's binding among O on Ru and CO's barrier to burning among O on Rh (with 0.44 of a layer, against the measured 0.5), and the mean absolute error was 0.18 eV (20% of the mean size) in rev-vdW-DF2, 0.33 (37%) in r²SCAN+rVV10, 0.18 (21%) in optB88-vdW and 0.27 (30%) in RPBE. These are too few for a pass.", "A lower arrangement may exist. A fragment that is no step's reactant has seldom had such a start.", "Of 161 random states and tops on covered faces, a search twice as long from another seed found one lower by over 0.1 eV for 29 (18%), by 1.12 eV at most, and only a higher one for 25. It found one for 1 of the 2 that had none.", "In 14 random cases with no spin in the narrower cells, VASP's r²SCAN+rVV10 gave the saddles' heights over their two ends within 0.008 eV of this program's on average (1.0% of their mean size), and 0.04 eV at worst."], "outcome": "The top is a saddle that was converged on DFT's forces, with a negative curvature along its mode. DFT relaxations from its two sides gave the structures before and after it. Those could stop at 0.05 eV/Å, so either may be a shelf and no true minimum.", "top_above_the_reactants_eV": {"covered": {"rev-vdW-DF2": 0.14, "r²SCAN+rVV10": 0.19, "optB88-vdW": 0.1, "RPBE": 0.14, "range": "0.09 eV, 63% of their mean size (0.09 eV without RPBE)"}}, "top_above_the_free_molecule_eV": {"covered": {"rev-vdW-DF2": -1.36, "r²SCAN+rVV10": -1.47, "optB88-vdW": -1.43, "RPBE": -0.27, "range": "1.20 eV, 106% of their mean size (0.11 eV without RPBE)", "signs": "agree"}, "clean": {"rev-vdW-DF2": -1.21, "r²SCAN+rVV10": -1.44, "optB88-vdW": -1.17, "RPBE": -0.12}}, "top_above_the_products_eV": {"covered": {"rev-vdW-DF2": 2.67, "r²SCAN+rVV10": 2.94, "optB88-vdW": 2.67, "RPBE": 2.92, "range": "0.27 eV, 10% of their mean size (0.27 eV without RPBE)"}, "clean": {"rev-vdW-DF2": 2.87, "r²SCAN+rVV10": 3.02, "optB88-vdW": 2.99, "RPBE": 3.12}}, "reaction_energy_eV": {"covered": {"rev-vdW-DF2": -2.53, "r²SCAN+rVV10": -2.75, "optB88-vdW": -2.57, "RPBE": -2.79, "range": "0.26 eV, 10% of their mean size (0.22 eV without RPBE)", "signs": "agree"}}, "rise_of_the_top_from_the_clean_face_eV": {"rev-vdW-DF2": -0.15, "r²SCAN+rVV10": -0.03, "optB88-vdW": -0.26, "RPBE": -0.15, "range": "0.23 eV, 156% of their mean size (0.23 eV without RPBE)", "signs": "too near zero to tell"}, "entrance": "PET-MAD pressed the molecule through the layer onto the slab and lifted it off in several ways, and DFT relaxed only the highest point of the lowest one or two, with the height of its centre held and springs that keep its bonds from stretching far, which can raise it. A point whose layer then moved by over 0.8 Å is passed over, so the easiest way in may be lower. It lay 5.5 Å from the slab, and at -0.17 eV against the free molecule in rev-vdW-DF2. So no clear barrier over the gas was seen, but the potential may hide one further in. The layer moved by up to 0.6 Å in that relaxation, so a point further in may lie higher.", "rates": {"about": "By transition-state theory, at kT/h over the highest in free energy of the top and the two sides, with no tunnelling, diffusion or count of equivalent paths. Where two fragments meet, a constant is per site, and is to be multiplied by both coverages. The adsorbate's atoms vibrate harmonically on a rigid slab, with imaginary modes and those under 50 cm⁻¹ raised to that, which understates the entropy of what is loosely bound. They leave out the layer's own vibrations and the entropy of its arrangements.", "°C": [200, 300, 400], "forward": {"rev-vdW-DF2_zero_point_change_to_the_top_eV": -0.03, "rev-vdW-DF2_prefactor_over_the_top_at_300_°C_per_s": "1.3e+13", "log10_rate_constant_per_s": {"rev-vdW-DF2": [11.9, 12.2, 12.4], "r²SCAN+rVV10": [11.4, 11.8, 12.0], "optB88-vdW": [12.3, 12.5, 12.6], "RPBE": [12.0, 12.2, 12.4], "range": [0.9, 0.7, 0.6], "range_without_RPBE": [0.9, 0.7, 0.6]}}, "backward": {"rev-vdW-DF2_zero_point_change_to_the_top_eV": -0.06, "rev-vdW-DF2_prefactor_over_the_top_at_300_°C_per_s": "1.7e+12", "log10_rate_constant_per_s": {"rev-vdW-DF2": [-15.6, -10.7, -7.3], "r²SCAN+rVV10": [-18.4, -13.1, -9.3], "optB88-vdW": [-15.6, -10.7, -7.3], "RPBE": [-18.3, -12.9, -9.2], "range": [2.8, 2.4, 2.0], "range_without_RPBE": [2.8, 2.4, 2.0]}}, "from_the_gas": {"about": "Of an ideal gas that is trapped at every collision, and then either leaves or takes this step, on 15 sites a nm². It assumes a free way to where the path begins, which may be a ready hole in the layer, so the real chance may be orders of magnitude lower.", "collisions_per_site_and_s_at_10_Pa": [12000.0, 11000.0, 10000.0], "log10_chance_per_collision_if_the_way_in_is_free": {"rev-vdW-DF2": [0.0, 0.0, 0.0], "r²SCAN+rVV10": [0.0, 0.0, 0.0], "optB88-vdW": [0.0, 0.0, 0.0], "RPBE": [-0.5, -0.9, -1.2], "range": [0.5, 0.9, 1.2], "range_without_RPBE": [0.0, 0.0, 0.0]}}}, "in_rev-vdW-DF2": {"apart": {"N2O*": "N to 3 Ru; N to 1 Ru; O to 1 Ru", "N2*": "N to 1 Ru", "O*": "O to 3 Ru"}, "along_the_path": {"before": {"eV_against_the_top_on_the_structures_mesh": -0.14, "parting_N2–O3_Å": 1.38, "bonded": "N to 3 Ru; N to 1 Ru; O to 1 Ru"}, "top": {"eV_against_the_top_on_the_structures_mesh": 0.0, "parting_N2–O3_Å": 1.67, "bonded": "N to 3 Ru; N to 1 Ru; O to 1 Ru"}, "after": {"eV_against_the_top_on_the_structures_mesh": -1.67, "parting_N2–O3_Å": 3.57, "bonded": "N to 3 Ru; N to 1 Ru; O to 3 Ru"}}, "at_the_top": {"bonds_to_the_slab_Å": {"N1–Ru(s)": [2.02, 2.11, 2.17], "N2–Ru(s)": [2.15], "O3–Ru(s)": [1.92]}, "own_bonds_Å": {"N1–N2": 1.29, "N2–O3": 1.67}, "bader_charge_e": -1.29, "bader_charges_e": {"N1": -0.57, "N2": -0.09, "O3": -0.62}, "work_function_eV": {"the_layer_alone": 3.85, "with_it": 4.09}, "wavenumbers_cm-1": "447i 111 188 269 386 398 507 581 1115", "to_the_nearest_spectators_Å": ["O3–H(l) 3.18", "N2–H(l) 3.49"], "structure_Å": "N1 0.00 0.00 1.23; N2 -1.05 -0.32 1.90; O3 -2.13 0.95 1.82; Ru(s) -1.27 -0.97 -0.14; Ru(s) 1.49 -0.95 -0.04; Ru(s) 0.15 1.50 -0.12; Ru(s) -2.55 1.38 -0.01; H(l) -4.57 -1.06 2.07; H(l) -0.01 -3.65 1.80"}}, "notes": ["Some of the clean face's values are from a cell of another width."], "run_times": ["a search for a fragment's layers with the learned potential PET-MAD (244 atoms): 5,777 s on 16 vCPUs (AMD EPYC).", "anneals by molecular dynamics, and relaxations with a learned potential, and not DFT (136 atoms): 109 s on one shared H100.", "relaxations with a learned potential, and not DFT (136 atoms): 1 s on one shared H100.", "rev-vdW-DF2 relaxation of a slab in our DFT code, 4 runs (136 atoms): 282 to 364 s each on 16 vCPUs (AMD EPYC).", "rev-vdW-DF2 single point on a slab in our DFT code, with a search for lower electronic states, 4 runs (136 to 139 atoms): 92 to 3,178 s each on 16 vCPUs (AMD EPYC, Intel Xeon).", "a search for a fragment's poses with the learned potential PET-MAD (103 atoms): 631 s on 16 vCPUs (AMD EPYC).", "a search for a step's saddles with the learned potential PET-MAD, 2 runs (103 to 139 atoms): 1,163 to 2,881 s each on 16 vCPUs (AMD EPYC, Intel Xeon).", "a search for a fragment's poses among spectators with the learned potential PET-MAD (139 atoms): 1,710 s on 16 vCPUs (AMD EPYC).", "rev-vdW-DF2 search for a saddle and its ends in our DFT code, with the learned potential PET-MAD choosing the steps (139 atoms): 3,009 s on 16 vCPUs (Intel Xeon).", "r²SCAN+rVV10 single point on a slab in our DFT code, with a search for lower electronic states, 2 runs (136 to 139 atoms): 434 to 489 s each on 16 vCPUs (AMD EPYC).", "optB88-vdW single point on a slab in our DFT code, with a search for lower electronic states, 2 runs (136 to 139 atoms): 145 to 259 s each on 16 vCPUs (AMD EPYC, Intel Xeon).", "RPBE single point on a slab in our DFT code, with a search for lower electronic states, 2 runs (136 to 139 atoms): 117 to 152 s each on 16 vCPUs (AMD EPYC, Intel Xeon).", "rev-vdW-DF2 force constants of an adsorbate by finite differences in our DFT code (139 atoms): 1,316 s on 16 vCPUs (Intel Xeon)."]}